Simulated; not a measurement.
{"formula": "SrSnTe2", "space_group": "P4/mmm", "property": "band gap", "method": {"name": "HSE06, without phonons or spin–orbit coupling, but for the values that name the coupling", "program": "dft"}, "notes": ["The change that spin–orbit coupling makes to the gap is from HSE06 made self-consistent with it.", "In our tests on 16 gaps under 4 eV, HSE06 with the coupling was 0.2 eV narrower than measured on average, and it can be 1 eV narrower in an ionic crystal.", "The remaining notes are on the crystal's structure and ground state.", "The ground state's two gaps alone don't show whether spin–orbit coupling has inverted the bands."], "values": {"band_gap_eV": 0.72, "gap_type": "direct", "valence_top_at": "R", "conduction_bottom_at": "R", "least_direct_gap_eV": 0.72, "band_gap_with_spin_orbit_eV": 0.48, "least_direct_gap_with_spin_orbit_eV": 0.48}, "structure": {"cell": {"a": 4.605, "c": 6.525}, "sites": [["Sr", "1a", 0, 0, 0], ["Sn", "1d", 0.5, 0.5, 0.5], ["Te", "1b", 0, 0, 0.5], ["Te", "1c", 0.5, 0.5, 0]], "relaxed_in": "r²SCAN+rVV10", "starting_structure": "a calculated one from the Open Quantum Materials Database"}, "ground_state": {"method": "r²SCAN+rVV10", "program": "dft", "energy_above_hull_meV_per_atom": 32, "band_gap_eV": 0.56, "band_gap_with_spin_orbit_eV": 0.32, "magnetic_order": "none"}, "notes_on_the_results": {"on_the_method": {"known_error": "In our tests on 27 semiconductors to which it gave under 1 eV, HSE06 missed the measured gap by 0.2 eV on average."}}, "run_times": {"this_property": ["HSE06 single point with band energies (4 atoms, 108 k-points, bands at 3 k-points): 13 s on 16 vCPUs (AMD EPYC).", "HSE06+SOC single point (4 atoms, 108 k-points): 29 s on 16 vCPUs (AMD EPYC).", "Together these used 11 vCPU-minutes."]}}